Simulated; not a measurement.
{"material": "CaSi₂ on ZnO(0001)", "family": "contacts to zinc oxide and gallium oxide", "design": {"semiconductor": "ZnO", "face": "(0001)", "contact": "CaSi2"}, "name": "CaSi₂ on ZnO(0001)", "semiconductor": "ZnO", "semiconductor_face": "(0001)", "contact": "CaSi2", "contact_structure": "CaSi₂ type", "contact_space_group": "R-3m", "spin": "none, so any magnetic order is left out", "terminating_element": null, "segregated_element": null, "method": "Periodic cells of alternating semiconductor and contact, each with two interfaces and its own orientation of the contact, which takes the strain. The learned potential PET-MAD chose each cell's endings and arrangement. Our DFT code then relaxed all but the semiconductor's middle in r²SCAN (PAW, 480 eV). A barrier joins r²SCAN's Fermi level to the bulk's HSE06 band edges through the electrostatic potential in that middle, with spin–orbit coupling in the valence edge. It is the named face's, and the interface energy is the mean of that face's and the opposite one's. The interface energy is against the bulk semiconductor and the strained contact, whose strain energy is the learned potential's, at the chemical potentials given, which are in the middle of any range that is left free, and against the pure element for any added atoms. That with no reservoir has each cell at the potentials that favour it least, of those that the two crystals allow. A relaxation has settled once its forces are under 0.12 eV/Å and the next step promises under 0.03 eV, or once they are under 0.35 eV/Å and two steps have gained under 0.03 eV.", "check_against_measurements": {"summary": "This method failed its comparison with measurements on such contacts. Against published electron barriers of 28 contacts on ZnO and β-Ga₂O₃, it was 0.57 eV off (root mean square), and 0.28 eV too low on average. The difference between two contacts was 0.75 eV off, which is worse than the 0.25 eV of predicting none, as it makes barriers vary with the metal far more than measured ones do. Compounds and interface energies are unchecked. That comparison came before the search was made to favour stoichiometric faces, and a rerun of most of its cases was still worse than predicting none. The calculated gaps of ZnO and β-Ga₂O₃ are only 2.50 and 4.19 eV, against a measured 3.35 (as quoted in Allen's thesis, University of Canterbury, 2008) and 4.88 (as quoted by Mock et al., Physical Review B 96, 245205, 2017), so hole barriers are probably too low. So these values are this method's, and aren't known to be a real contact's.", "properties": {}}, "notes": ["on this polar face the barrier is rough, as the potential's slope in the semiconductor's middle is followed in a straight line to the face", "every interface is clean and at 0 K; the search lets the outer 3 to 4 Å of each crystal mix, which for a reactive metal can take up most or all of the contact, as that may be only 11 Å thick", "the search is short and can miss the lowest arrangement, and the barriers have no image lowering or band bending", "the k-mesh is shifted to leave out the zone's centre, so states at a band's very edge aren't sampled; a negative barrier means that the Fermi level lies in the band, and its size is rough", "VASP supplied the band edges' small steps from the k-mesh to the true extrema, and the spin–orbit shift", "in choosing the cells, any more or less O than a stoichiometric face has was priced at whichever end of the semiconductor's range of chemical potentials favours it least", "the search could add or remove outer atoms, so the element that meets the contact needn't be the one that usually ends this face"], "caution": "Some of these results are doubtful; see the notes after them.", "electron_barrier_eV": -1.09, "hole_barrier_eV": 3.59, "hse06_band_gap_eV": 2.5, "interface_energy_J_per_m2": -4.06, "interface_energy_with_no_reservoir_J_per_m2": -1.11, "values_are": "means over the cells", "cells_without_a_result": 0, "barrier_standard_error_eV": 0.27, "barrier_standard_error_is": "from the 0.27 eV by which such a contact's cells usually scatter", "chemical_potentials_against_the_elements_eV": {"Zn": -1.64, "O": -1.64, "Ca": -0.65, "Si": -0.32}, "cells": [{"contact_face": "(0001)", "contact_strains_percent": [-3.3, -3.3], "area_angstrom2": 36.3, "formula": "Ca13O42Si20Zn35", "electron_barrier_eV": -1.09, "hole_barrier_eV": 3.59, "interface_energy_J_per_m2": -4.06, "rough_electron_barrier_at_the_opposite_face_eV": 0.84, "depth_of_the_deepest_atom_whose_bonding_differs_from_the_bulks_angstrom": 5.5, "k_mesh": [6, 6, 1], "largest_force_eV_per_angstrom": 0.118, "relaxation_settled": true, "thickest_mixed_layer_angstrom": 2.8, "contact_atoms": 33, "contact_atoms_over_3.6_angstrom_from_the_semiconductors": 18, "structure_from_the_learned_potential": {"lattice_angstrom": [[6.478, 0.0, 0.0], [-3.239, 5.61, 0.0], [0.203, 0.486, 45.032]], "species": ["Si", "Si", "Si", "Si", "Si", "Si", "O", "Ca", "Ca", "Ca", "O", "O", "O", "O", "Zn", "Zn", "Zn", "O", "O", "O", "O", "Zn", "Zn", "Zn", "Zn", "O", "O", "O", "O", "Zn", "Zn", "Zn", "Zn", "O", "O", "O", "O", "Zn", "Zn", "Zn", "Zn", "O", "O", "O", "O", "Zn", "Zn", "Zn", "Zn", "O", "O", "O", "O", "Zn", "Zn", "Zn", "Zn", "O", "O", "O", "O", "Zn", "Zn", "Zn", "Zn", "Zn", "Zn", "Zn", "O", "O", "Zn", "O", "O", "Zn", "Zn", "O", "Zn", "O", "O", "Zn", "O", "Ca", "Ca", "O", "O", "O", "Si", "O", "O", "Si", "Ca", "Ca", "Si", "Si", "Si", "Si", "Si", "Si", "Ca", "Ca", "Ca", "Si", "Si", "Si", "Si", "Si", "Si", "Ca", "Ca", "Ca"], "cartesian_positions_angstrom": [[4.381, 2.096, -15.982], [1.1, 4.034, -15.856], [1.079, 0.214, -15.965], [5.447, 0.268, -14.989], [-1.084, 3.976, -15.012], [2.2, 2.101, -15.172], [5.531, 0.453, -13.367], [4.165, 2.037, -12.652], [1.183, 0.686, -12.517], [1.542, 4.634, -10.511], [1.588, 2.536, -11.118], [3.049, 0.202, -11.169], [0.157, 0.059, -10.687], [4.807, 2.784, -10.679], [3.078, 1.834, -10.028], [-0.008, 1.893, -10.078], [-1.556, 4.662, -10.103], [3.216, 1.867, -8.117], [0.008, 1.888, -8.126], [-1.578, 4.676, -8.146], [1.609, 4.668, -8.192], [3.229, 5.591, -7.569], [1.605, 2.847, -7.476], [0.038, 5.591, -7.481], [4.854, 2.807, -7.511], [0.003, -0.001, -5.57], [4.855, 2.806, -5.537], [0.004, 5.611, -5.518], [1.617, 2.809, -5.514], [1.632, 4.683, -4.903], [3.239, 1.872, -4.904], [-1.626, 4.677, -4.912], [-0.006, 1.859, -4.914], [1.619, 4.675, -2.929], [3.239, 1.87, -2.929], [-1.619, 4.675, -2.929], [0.0, 1.87, -2.929], [0.0, 0.0, -2.296], [4.858, 2.805, -2.296], [0.0, 5.61, -2.296], [1.619, 2.805, -2.296], [0.0, 0.0, -0.316], [4.858, 2.805, -0.316], [0.0, 5.61, -0.316], [1.619, 2.805, -0.316], [1.619, 4.675, 0.316], [3.239, 1.87, 0.316], [-1.619, 4.675, 0.316], [0.0, 1.87, 0.316], [1.619, 4.675, 2.296], [3.239, 1.87, 2.296], [-1.619, 4.675, 2.296], [0.0, 1.87, 2.296], [0.0, 0.0, 2.929], [4.858, 2.805, 2.929], [0.0, 5.61, 2.929], [1.619, 2.805, 2.929], [-0.006, -0.009, 4.929], [4.853, 2.834, 4.948], [0.002, 5.609, 4.928], [1.616, 2.819, 4.987], [1.613, 4.689, 5.59], [3.24, 1.864, 5.389], [-1.62, 4.714, 5.792], [-0.01, 1.861, 5.371], [-1.589, 2.998, 7.956], [0.202, -0.034, 7.864], [-0.232, 5.563, 7.866], [1.612, 4.755, 7.608], [3.292, 1.864, 8.374], [1.633, 2.983, 8.421], [-0.021, 1.855, 8.458], [-1.655, 4.702, 9.025], [3.348, 1.878, 10.438], [0.062, 1.817, 10.513], [1.685, 2.987, 10.511], [-1.596, 4.595, 10.894], [3.217, 0.21, 11.459], [4.939, 2.677, 11.324], [1.658, 4.646, 11.464], [0.132, 0.18, 11.697], [1.932, 0.349, 13.323], [5.106, 1.403, 13.248], [1.353, 4.614, 13.442], [0.717, 2.044, 14.304], [-1.14, 3.836, 14.285], [0.496, 3.664, 14.396], [3.398, 1.113, 15.221], [0.843, 4.139, 15.955], [4.353, 0.187, 16.319], [1.306, 1.278, 16.469], [4.73, 3.028, 16.388], [3.516, 0.694, 18.58], [0.202, 2.605, 18.84], [3.468, 4.516, 18.547], [4.468, 2.614, 19.551], [1.359, 4.484, 19.569], [1.361, 0.698, 19.547], [-0.835, 4.433, 21.648], [5.649, 0.746, 21.64], [2.359, 2.603, 21.693], [3.475, 0.718, 23.834], [0.223, 2.585, 23.853], [3.471, 4.468, 23.839], [-0.849, 4.463, 24.82], [5.626, 0.717, 24.834], [2.393, 2.591, 24.814], [3.438, 0.719, 27.03], [0.267, 2.634, 27.047], [3.464, 4.43, 27.034]]}, "structure_relaxed_in_r2scan": {"lattice_angstrom": [[6.478, 0.0, 0.0], [-3.239, 5.61, 0.0], [0.126, 0.424, 45.066]], "species": ["Si", "Si", "Si", "Si", "Si", "Si", "O", "Ca", "Ca", "Ca", "O", "O", "O", "O", "Zn", "Zn", "Zn", "O", "O", "O", "O", "Zn", "Zn", "Zn", "Zn", "O", "O", "O", "O", "Zn", "Zn", "Zn", "Zn", "O", "O", "O", "O", "Zn", "Zn", "Zn", "Zn", "O", "O", "O", "O", "Zn", "Zn", "Zn", "Zn", "O", "O", "O", "O", "Zn", "Zn", "Zn", "Zn", "O", "O", "O", "O", "Zn", "Zn", "Zn", "Zn", "Zn", "Zn", "Zn", "O", "O", "Zn", "O", "O", "Zn", "Zn", "O", "Zn", "O", "O", "Zn", "O", "Ca", "Ca", "O", "O", "O", "Si", "O", "O", "Si", "Ca", "Ca", "Si", "Si", "Si", "Si", "Si", "Si", "Ca", "Ca", "Ca", "Si", "Si", "Si", "Si", "Si", "Si", "Ca", "Ca", "Ca"], "cartesian_positions_angstrom": [[4.398, 2.25, -15.914], [1.109, 4.13, -15.798], [1.151, 0.333, -15.891], [5.476, 0.379, -14.977], [-1.049, 4.096, -14.882], [2.226, 2.228, -15.06], [5.554, 0.547, -13.343], [4.2, 2.14, -12.668], [1.212, 0.721, -12.512], [1.56, 4.66, -10.564], [1.586, 2.551, -11.061], [3.035, 0.2, -11.114], [0.18, 0.072, -10.663], [4.796, 2.777, -10.625], [3.084, 1.839, -10.014], [-0.005, 1.901, -10.066], [-1.539, 4.667, -10.097], [3.21, 1.862, -8.085], [0.006, 1.884, -8.096], [-1.58, 4.674, -8.117], [1.607, 4.668, -8.196], [3.228, 5.587, -7.582], [1.603, 2.851, -7.48], [0.039, 5.587, -7.481], [4.85, 2.805, -7.516], [-0.001, -0.003, -5.563], [4.852, 2.805, -5.526], [0.003, 5.609, -5.506], [1.614, 2.811, -5.504], [1.631, 4.684, -4.909], [3.234, 1.873, -4.912], [-1.629, 4.677, -4.921], [-0.008, 1.859, -4.924], [1.619, 4.675, -2.929], [3.239, 1.87, -2.929], [-1.619, 4.675, -2.929], [0.0, 1.87, -2.929], [0.0, 0.0, -2.296], [4.858, 2.805, -2.296], [0.0, 5.61, -2.296], [1.619, 2.805, -2.296], [0.0, 0.0, -0.316], [4.858, 2.805, -0.316], [0.0, 5.61, -0.316], [1.619, 2.805, -0.316], [1.619, 4.675, 0.316], [3.239, 1.87, 0.316], [-1.619, 4.675, 0.316], [0.0, 1.87, 0.316], [1.619, 4.675, 2.296], [3.239, 1.87, 2.296], [-1.619, 4.675, 2.296], [0.0, 1.87, 2.296], [0.0, 0.0, 2.929], [4.858, 2.805, 2.929], [0.0, 5.61, 2.929], [1.619, 2.805, 2.929], [-0.018, -0.031, 4.971], [4.869, 2.817, 4.885], [-0.003, 5.608, 4.896], [1.653, 2.808, 4.967], [1.565, 4.673, 5.63], [3.281, 1.851, 5.68], [-1.612, 4.672, 5.729], [0.013, 1.865, 5.223], [-1.962, 2.996, 7.926], [-0.193, 0.108, 8.161], [-0.44, 5.81, 7.846], [1.399, 4.799, 7.674], [3.005, 1.961, 8.759], [1.36, 3.072, 8.591], [-0.327, 1.984, 8.634], [-1.89, 4.805, 8.941], [3.011, 2.07, 10.707], [-0.31, 2.048, 10.666], [1.331, 3.187, 10.67], [-1.872, 4.812, 10.853], [2.885, 0.35, 11.646], [4.605, 2.929, 11.51], [1.353, 4.832, 11.63], [-0.188, 0.351, 11.737], [1.546, 0.354, 13.454], [4.785, 1.617, 13.448], [1.185, 4.716, 13.598], [0.51, 2.146, 14.453], [-1.343, 3.909, 14.423], [0.3, 3.767, 14.53], [3.156, 1.172, 15.328], [0.586, 4.263, 16.101], [4.209, 0.312, 16.371], [1.184, 1.324, 16.629], [4.76, 3.15, 16.642], [3.452, 0.796, 18.737], [0.162, 2.696, 18.978], [3.419, 4.618, 18.731], [4.426, 2.699, 19.726], [1.297, 4.583, 19.724], [1.309, 0.796, 19.738], [-0.885, 4.52, 21.813], [5.603, 0.834, 21.812], [2.317, 2.702, 21.856], [3.438, 0.8, 23.987], [0.184, 2.67, 24.019], [3.426, 4.555, 23.994], [-0.894, 4.554, 24.95], [5.587, 0.806, 24.976], [2.361, 2.676, 24.945], [3.402, 0.791, 27.152], [0.232, 2.703, 27.186], [3.415, 4.502, 27.163]]}}], "notes_on_the_results": {"notes": ["in cell 1 one or more of the contact's atoms have at least four O neighbours, as in their oxide, which the mixed layer's thickness can miss; the barrier is that of this reacted interface", "in cell 1 the two interfaces together hold much more O than the semiconductor's formula gives, as the search could add and remove atoms; a real contact with less O to draw on could have another barrier", "at electron barriers under 0.37 eV the Fermi level is inside r²SCAN's own conduction band, whose electrons may hold the barrier up", "in its cell the two crystals have mixed, so the interface isn't abrupt: the barrier there is that of the mixed layer found, and not of the contact's own crystal and face, and the interface energy includes the heat of that reaction, as far as this thin cell and short search let it go", "the search could add or remove atoms at the chemical potentials given, as if from a reservoir, and the interface energy includes what that gained; had the two crystals been their only source, with pure elements left over, the same cells would give −1.11 J/m², or less if those elements reacted in turn"]}, "run_times": ["structure search with the learned potential PET-MAD (110 atoms): 703 s on 16 vCPUs (AMD EPYC).", "r²SCAN relaxation in our DFT code (110 atoms): 195 s on 16 vCPUs (AMD EPYC).", "r²SCAN single point in our DFT code (110 atoms): 496 s on 16 vCPUs (AMD EPYC)."]}